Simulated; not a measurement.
{"material": "amorphous Al₇₃Si₁₆Zr₁₁ oxide", "family": "silicate glasses and oxynitrides", "design": {"base": "Al", "second": "Zr", "second_percent": 11, "third": "Si", "third_percent": 16, "fourth": null, "fourth_percent": 0, "nitrogen": 0}, "nominal_atomic_percent": {"Al": 27.7, "O": 62.05, "Si": 6.07, "Zr": 4.17}, "method": "One cell of this glass, which learned potentials quenched from the melt and DFT then relaxed. One cell's values scatter about the glass's. Springs kept the hot anions from pairing. So fast a quench leaves more disorder than a real glass has, and the composition may really crystallise or unmix. VASP then calculated the cells in r²SCAN+rVV10 at one k-point, without spin. A learned potential proposes how the ions follow a strain or a field, and directions in which it slides are pinned. That can leave one cell's modulus a fifth too high. The moduli are Voigt's averages, an upper bound. Neighbours are counted within 1.32 times the cation's usual distance to its three nearest anions, and their means are over the cations. The mean bond length averages each kind of bond's median. The formation energy is from the elements' crystals and molecules, with no correction. The electrons' responses are plain r²SCAN's. The spectrum is of independent electrons on a finer mesh, with the empty bands raised by HSE06's shift. Tauc's line is fitted where α is 30,000 to 200,000 per cm, and no gap is given where it ends well below the cells' lowest transitions. The index is at 633 nm, from ε∞ in a finite field, with that spectrum's dispersion.", "check_against_measurements": {"summary": "Against measurements on dense films and bulk glasses of oxides and oxynitrides, this method's mean error, and its root-mean-square error in a change, were: density 1% low and 5% (45 cases); Young's modulus 18% low and 21% (29 cases); index 1% high and 3% (34 cases); dielectric constant κ 3% low and 37% (76 cases); Tauc gap 13% low and 23% (31 cases, and 1 with no value). Over amorphous materials of all sorts, they were 1% high and 2% for 50 bond lengths, and 1% high and 13% for 53 coordination numbers. No formation energy or thermal conductivity was compared.", "properties": {"density": {"bar": "met", "least_change_taken_as_resolved": "12%"}, "Young's modulus": {"bar": "missed, with an error in a change of 21% (23% among films), against a bar of 11% and 64% for predicting no change", "least_change_taken_as_resolved": "26%"}, "refractive index": {"bar": "missed, with an error in a change of 4.1% among films, against a bar of 3.5% and 19% for predicting no change", "least_change_taken_as_resolved": "7%"}, "dielectric constant κ": {"bar": "missed, with an error in a change of 37% (45% among films), against a bar of 15% and 90% for predicting no change", "least_change_taken_as_resolved": "45%"}, "Tauc gap": {"bar": "missed, with an error in a change of 23%, against a bar of 9% and 39% for predicting no change", "least_change_taken_as_resolved": "26%"}, "mean bond length": {"bar": "missed, with an error in a change of 2.7% among films, against a bar of 2% and 22% for predicting no change", "least_change_taken_as_resolved": "4%"}, "mean coordination number": {"bar": "missed, with an error in a change of 13% (15% among films), against a bar of 10% and 69% for predicting no change", "least_change_taken_as_resolved": "17%"}}}, "atoms_in_the_cell": {"Al": 28, "O": 62, "Si": 6, "Zr": 4}, "density_g_per_cm3": 3.14, "youngs_modulus_gpa": 130.6, "mean_coordination": 4.579, "mean_bond_length_angstrom": 1.818, "formation_energy_ev_per_atom": -3.192, "bulk_modulus_gpa": 93.213, "shear_modulus_gpa": 51.56, "failures": [], "structure_from_the_learned_potential": {"cubic_cell_side_angstrom": 10.645, "positions_angstrom": {"Al": [[7.052, 6.278, 9.109], [6.415, 10.508, 5.185], [7.542, 0.056, 1.46], [5.391, 9.471, 2.238], [8.554, 0.877, 4.284], [3.698, 10.297, 10.081], [10.101, 1.534, 0.61], [4.629, 4.772, 10.611], [7.309, 4.616, 2.178], [0.588, 10.199, 10.053], [5.496, 2.56, 6.343], [7.126, 8.339, 6.865], [9.487, 7.856, 8.608], [5.225, 6.867, 1.376], [0.145, 2.754, 8.854], [8.145, 7.457, 1.007], [4.653, 1.595, 0.896], [4.992, 7.402, 4.64], [10.105, 9.624, 2.498], [0.121, 2.534, 5.798], [5.734, 2.01, 3.342], [3.515, 2.781, 9.309], [4.331, 4.619, 3.203], [9.16, 4.46, 10.357], [3.087, 2.125, 4.004], [0.102, 6.637, 1.466], [9.436, 5.056, 7.492], [7.485, 2.198, 10.417]], "O": [[7.055, 1.673, 4.501], [4.104, 2.843, 7.506], [8.266, 10.29, 5.471], [2.222, 4.805, 6.852], [6.642, 6.652, 7.412], [8.671, 4.252, 3.173], [3.573, 8.334, 5.442], [6.108, 8.753, 5.499], [6.961, 9.029, 1.357], [0.057, 9.558, 4.18], [5.94, 3.858, 3.035], [0.312, 4.41, 9.693], [2.788, 3.819, 3.574], [3.97, 7.796, 0.473], [4.12, 2.03, 2.473], [2.001, 8.575, 2.213], [1.367, 6.971, 0.176], [6.959, 9.531, 8.111], [6.445, 1.48, 1.477], [5.912, 0.824, 6.695], [9.662, 8.077, 1.783], [10.403, 2.746, 1.871], [1.561, 9.429, 6.374], [6.338, 4.042, 6.569], [8.523, 0.776, 0.274], [6.945, 6.371, 1.793], [7.604, 3.835, 0.598], [8.89, 8.22, 6.983], [10.394, 1.017, 6.691], [0.138, 10.502, 1.136], [9.353, 5.871, 0.773], [2.566, 7.381, 7.958], [4.969, 7.921, 2.889], [1.984, 2.412, 5.708], [10.429, 9.303, 8.793], [8.664, 10.622, 2.795], [6.507, 1.359, 9.196], [3.813, 5.982, 4.249], [6.267, 6.2, 4.906], [4.97, 3.081, 10.466], [3.202, 4.606, 9.596], [1.906, 2.698, 8.359], [4.63, 2.346, 4.858], [2.18, 9.402, 10.297], [4.316, 5.353, 1.585], [10.452, 6.421, 8.134], [0.267, 3.991, 4.517], [8.538, 5.409, 6.079], [10.279, 3.513, 7.245], [0.49, 1.267, 9.807], [5.712, 6.067, 10.176], [3.299, 1.353, 10.303], [4.536, 10.25, 8.609], [0.912, 6.022, 2.822], [4.582, 10.361, 0.96], [9.2, 2.739, 9.81], [5.65, 10.584, 3.55], [8.154, 7.55, 9.8], [8.28, 5.036, 8.869], [2.477, 0.48, 3.911], [9.848, 1.991, 4.306], [1.388, 7.111, 5.503]], "Si": [[6.006, 0.156, 8.243], [9.963, 3.359, 3.309], [2.432, 8.123, 0.715], [6.939, 5.463, 6.14], [2.335, 7.983, 6.503], [2.576, 3.226, 6.972]], "Zr": [[1.772, 5.434, 4.432], [1.682, 5.735, 8.81], [10.15, 9.803, 6.377], [2.087, 9.326, 4.137]]}}, "structure_relaxed_by_dft": {"cubic_cell_side_angstrom": 10.644, "positions_angstrom": {"Al": [[7.048, 6.281, 9.105], [6.409, 10.512, 5.184], [7.544, 0.052, 1.465], [5.381, 9.473, 2.241], [8.555, 0.871, 4.285], [3.711, 10.285, 10.073], [10.106, 1.531, 0.606], [4.622, 4.776, 10.61], [7.301, 4.614, 2.183], [0.605, 10.2, 10.054], [5.49, 2.562, 6.344], [7.134, 8.346, 6.859], [9.488, 7.857, 8.618], [5.23, 6.871, 1.378], [0.138, 2.75, 8.851], [8.148, 7.448, 1.01], [4.652, 1.594, 0.887], [4.994, 7.407, 4.644], [10.115, 9.62, 2.499], [0.118, 2.533, 5.796], [5.726, 2.005, 3.337], [3.509, 2.782, 9.308], [4.322, 4.622, 3.203], [9.149, 4.456, 10.358], [3.081, 2.122, 3.994], [0.101, 6.631, 1.465], [9.438, 5.057, 7.489], [7.49, 2.194, 10.427]], "O": [[7.054, 1.669, 4.493], [4.102, 2.845, 7.505], [8.261, 10.281, 5.47], [2.216, 4.808, 6.839], [6.647, 6.66, 7.407], [8.662, 4.245, 3.177], [3.585, 8.34, 5.452], [6.106, 8.757, 5.502], [6.957, 9.025, 1.364], [0.066, 9.553, 4.18], [5.929, 3.857, 3.036], [0.298, 4.413, 9.687], [2.783, 3.82, 3.579], [3.977, 7.798, 0.478], [4.112, 2.021, 2.467], [1.992, 8.571, 2.209], [1.366, 6.966, 0.174], [6.981, 9.543, 8.103], [6.447, 1.482, 1.485], [5.921, 0.836, 6.696], [9.667, 8.079, 1.774], [10.401, 2.743, 1.869], [1.571, 9.44, 6.388], [6.326, 4.05, 6.559], [8.525, 0.773, 0.279], [6.944, 6.366, 1.797], [7.602, 3.828, 0.605], [8.895, 8.213, 6.987], [10.391, 1.015, 6.684], [0.146, 10.502, 1.135], [9.349, 5.867, 0.77], [2.566, 7.376, 7.969], [4.964, 7.921, 2.893], [1.978, 2.406, 5.706], [10.436, 9.297, 8.807], [8.673, 10.618, 2.795], [6.502, 1.363, 9.206], [3.813, 5.983, 4.258], [6.276, 6.211, 4.893], [4.958, 3.084, 10.474], [3.197, 4.607, 9.598], [1.901, 2.712, 8.36], [4.621, 2.333, 4.86], [2.189, 9.402, 10.3], [4.313, 5.359, 1.588], [10.449, 6.425, 8.129], [0.262, 3.99, 4.525], [8.542, 5.406, 6.076], [10.277, 3.515, 7.243], [0.492, 1.267, 9.798], [5.713, 6.063, 10.174], [3.305, 1.341, 10.283], [4.546, 10.234, 8.598], [0.91, 6.013, 2.822], [4.599, 10.365, 0.949], [9.198, 2.736, 9.81], [5.635, 10.588, 3.553], [8.149, 7.548, 9.801], [8.277, 5.038, 8.863], [2.459, 0.482, 3.902], [9.844, 1.99, 4.306], [1.391, 7.132, 5.502]], "Si": [[6.015, 0.161, 8.24], [9.962, 3.36, 3.311], [2.434, 8.119, 0.711], [6.942, 5.471, 6.13], [2.345, 7.994, 6.516], [2.574, 3.226, 6.966]], "Zr": [[1.766, 5.438, 4.445], [1.673, 5.731, 8.812], [10.149, 9.792, 6.374], [2.099, 9.314, 4.138]]}}, "run_times": ["melt and quench on the learned potential PET-MAD-S 1.6, 6 runs (100 to 103 atoms): 4,053 to 4,191 s each on 4 vCPUs (AMD EPYC).", "r²SCAN+rVV10 relaxation in VASP, 6 runs (100 to 103 atoms): 223 to 374 s each on 16 vCPUs (AMD EPYC, Intel Xeon).", "r²SCAN response to a field in VASP, 4 runs (100 to 103 atoms): 814 to 1,077 s each on 16 vCPUs (AMD EPYC, Intel Xeon).", "r²SCAN+rVV10 force constants in VASP, 4 runs (100 to 103 atoms): 515 to 651 s each on 16 vCPUs (AMD EPYC).", "r²SCAN+rVV10 elastic constants in VASP, 6 runs (100 to 103 atoms): 518 to 1,221 s each on 16 vCPUs (AMD EPYC, Intel Xeon).", "HSE06 levels in VASP, 4 runs (100 to 103 atoms): 98 to 170 s each on 16 vCPUs (AMD EPYC).", "r²SCAN optical spectrum in VASP, 4 runs (100 to 103 atoms): 366 to 879 s each on 16 vCPUs (AMD EPYC, Intel Xeon)."]}